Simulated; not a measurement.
{"formula": "RuIr5Ga6", "space_group": "Immm", "property": "Mössbauer parameters", "of": {"nucleus": "99Ru"}, "method": {"name": "r²SCAN", "program": "dft", "known_error": "In our tests its isomer shifts missed 11 measured ones by 0.06 mm/s on average, of a range of 1.9."}, "notes": ["The parameters are for atoms at rest. Velocities are for the γ ray of 89.4 keV. The coupling is eQVzz, for the excited level's tabulated quadrupole moment Q of +231 mb (Stone, IAEA, INDC(NDS)-0833, 2021).", "The isomer shift is against Ru metal, from the density at the nucleus by a straight line that is fitted to the measured shifts of 11 sites. Four of those are complex ions, which we calculated in salts of our own choice. We haven't compared this nucleus's calculated couplings with measured ones.", "Spin–orbit coupling is left out, which can move the gradients at and beside Ir. In our tests it moved some heavy elements' by next to nothing, and Bi's in Bi₂Se₃ by over half."], "caution": "Some of these results are doubtful; see the notes after them.", "values": {"sites": {"Ru": {"isomer_shift_mm_per_s": -0.67, "quadrupole_coupling_mm_per_s": -0.09, "Vzz_1e21_V_per_m2": -1.21, "asymmetry": 0.74, "Vzz_axis": "along b"}}}, "structure": {"cell": {"a": 4.265, "b": 6.036, "c": 12.8}, "sites": [["Ru", "2a", 0, 0, 0], ["Ir", "2d", 0.5, 0, 0.5], ["Ir", "4i", 0, 0, 0.3335], ["Ir", "4j", 0.5, 0, 0.1693], ["Ga", "4h", 0, 0.2546, 0.5], ["Ga", "8l", 0, 0.2476, 0.1648]], "relaxed_in": "r²SCAN", "starting_structure": "a calculated one from the Alexandria database"}, "ground_state": {"method": "r²SCAN", "program": "dft", "energy_above_hull_meV_per_atom": 0, "magnetic_order": "none"}, "notes_on_the_results": {"notes": ["At Ru, a coarser mesh of k-points changes the quadrupole coupling by 0.01 mm/s.", "By Löwdin's projections, Ru's d orbitals hold 7.59 electrons, and dxy + dx²−y² − (dxz + dyz)/2 − dz² is −0.01, with z along the axis of Vzz. These counts move charge from anions to cations, so they compare only between sites with like neighbours, and to about 0.03 electron. A positive imbalance makes Vzz more positive, but uneven p orbitals, which aren't counted, often outweigh it."]}, "run_times": {"this_property": ["r²SCAN single point with electric field gradients (12 atoms, 1,125 k-points): 23 s on 16 vCPUs (Intel Xeon).", "r²SCAN single point with electric field gradients (12 atoms, 540 k-points): 58 s on 4 vCPUs (Intel Xeon).", "r²SCAN single point (12 atoms, 540 k-points): 90 s on 4 vCPUs (Intel Xeon).", "Together these used 16 vCPU-minutes."]}}